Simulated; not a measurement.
{"material": "Na on ZnSe(001)", "family": "semiconductors under one contact", "design": {"semiconductor": "ZnSe", "face": "(001)", "contact": "Na"}, "name": "Na on ZnSe(001)", "semiconductor": "ZnSe", "semiconductor_face": "(001)", "contact": "Na", "contact_structure": "bcc", "contact_space_group": "Im-3m", "spin": "none, so any magnetic order is left out", "terminating_element": null, "segregated_element": null, "method": "Periodic cells of alternating semiconductor and contact, each with two interfaces and its own orientation of the contact, which takes the strain. The learned potential PET-MAD chose each cell's endings and arrangement. Our DFT code then relaxed all but the semiconductor's middle in r²SCAN (PAW, 480 eV). A barrier joins r²SCAN's Fermi level to the bulk's HSE06 band edges through the electrostatic potential in that middle, with spin–orbit coupling in the valence edge. It and the interface energy are means of the cell's two interfaces. The interface energy is against the bulk semiconductor and the strained contact, whose strain energy is the learned potential's, at the chemical potentials given, which are in the middle of any range that is left free, and against the pure element for any added atoms. That with no reservoir has each cell at the potentials that favour it least, of those that the two crystals allow. A relaxation has settled once its forces are under 0.12 eV/Å and the next step promises under 0.03 eV, or once they are under 0.35 eV/Å and two steps have gained under 0.03 eV.", "check_against_measurements": {"summary": "The calculated electron barriers were compared with 84 published values, for cleanly laid metals and a few silicides on 16 semiconductors, and their difference between two semiconductors under one contact was 0.42 eV off (root mean square), or 0.38 eV without two partly finished cases. Diamond, SiC, GaN and ZnO were then set aside, as their barriers had been 0.6 to 1.2 eV off in separate checks of changing the contact, and on the other eleven it was 0.30 eV off, against 0.58 eV for predicting none, with barriers that were 0.16 eV too low on average, and nearly 0.4 eV on ZnS, ZnTe and CdTe. The difference between two contacts on one III–V crystal was worse than predicting none, and so was that between two nitrides or other such compounds on Si or Ge. On Ge, counting a later comparison, six of the seven contacts that were calculated under 0.35 eV measure 0.49 to 0.60. The ordered alloys, InAs, GaSb, AlSb, AlP, BP, BAs, BeTe, CdSe, the polar faces of CdS, compound contacts on any of these but Si and Ge, hole barriers, interface energies and the effect of changing the face are unchecked.", "properties": {"electron barrier": {"bar": "missed, with an error in a change of 0.42 eV, against a bar of 0.40 and 1.50 for predicting no change, once two partly finished cases are counted", "least_change_taken_as_resolved": "0.45 eV"}}, "failed": {"a barrier's change between two contacts on one III–V crystal": "an error in a change of 0.22 eV, against a bar of 0.40 and 0.17 for predicting no change", "a barrier's change between two nitrides or other such compounds on Si or Ge": "an error in a change of 0.36 eV, against a bar of 0.40 and 0.26 for predicting no change"}}, "notes": ["every interface is clean and at 0 K; the search lets the outer 3 to 4 Å of each crystal mix, which for a reactive metal can take up most or all of the contact, as that may be only 11 Å thick", "the search is short and can miss the lowest arrangement, and the barriers have no image lowering or band bending", "the k-mesh is shifted to leave out the zone's centre, so states at a band's very edge aren't sampled; a negative barrier means that the Fermi level lies in the band, and its size is rough", "VASP supplied the band edges' small steps from the k-mesh to the true extrema, and the spin–orbit shift"], "caution": "Some of these results are doubtful; see the notes after them.", "electron_barrier_eV": 0.01, "hole_barrier_eV": 2.28, "hse06_band_gap_eV": 2.29, "interface_energy_J_per_m2": -2.37, "interface_energy_with_no_reservoir_J_per_m2": -1.56, "values_are": "means over the cells", "cells_without_a_result": 0, "barrier_standard_error_eV": 0.17, "barrier_standard_error_is": "from these cells' scatter", "chemical_potentials_against_the_elements_eV": {"Zn": -0.85, "Se": -0.85, "Na": 0.0}, "cells": [{"contact_face": "(100)", "contact_strains_percent": [-5.1, -5.1], "area_angstrom2": 80.3, "formula": "Na28Se47Zn38", "electron_barrier_eV": 0.05, "hole_barrier_eV": 2.24, "interface_energy_J_per_m2": -2.54, "rough_electron_barriers_at_the_semiconductors_upper_and_lower_faces_from_the_field_in_its_middle_eV": [-0.02, 0.13], "k_mesh": [4, 4, 1], "largest_force_eV_per_angstrom": 0.057, "relaxation_settled": true, "thickest_mixed_layer_angstrom": 6.9, "contact_atoms": 28, "contact_atoms_over_3.6_angstrom_from_the_semiconductors": 0, "structure_from_the_learned_potential": {"lattice_angstrom": [[4.007, 8.015, 0.0], [-8.015, 4.007, 0.0], [1.871, 2.914, 34.522]], "species": ["Se", "Se", "Zn", "Zn", "Na", "Na", "Na", "Na", "Na", "Se", "Se", "Se", "Se", "Na", "Na", "Zn", "Na", "Na", "Zn", "Se", "Se", "Se", "Se", "Se", "Zn", "Zn", "Zn", "Zn", "Zn", "Se", "Se", "Se", "Se", "Se", "Zn", "Zn", "Zn", "Zn", "Zn", "Se", "Se", "Se", "Se", "Se", "Zn", "Zn", "Zn", "Zn", "Zn", "Se", "Se", "Se", "Se", "Se", "Zn", "Zn", "Zn", "Zn", "Zn", "Se", "Se", "Se", "Se", "Se", "Zn", "Zn", "Zn", "Zn", "Zn", "Se", "Se", "Se", "Se", "Se", "Zn", "Zn", "Zn", "Zn", "Zn", "Se", "Se", "Se", "Se", "Se", "Zn", "Na", "Zn", "Zn", "Na", "Na", "Na", "Zn", "Se", "Se", "Se", "Na", "Na", "Na", "Na", "Na", "Se", "Se", "Se", "Na", "Na", "Na", "Na", "Na", "Na", "Na", "Na", "Na", "Na"], "cartesian_positions_angstrom": [[0.681, 4.455, -15.091], [-4.443, 11.833, -14.968], [-2.203, 8.27, -16.396], [-1.728, 7.957, -13.902], [2.038, 6.166, -13.024], [1.652, 9.503, -13.225], [-2.85, 11.591, -12.534], [-0.971, 4.582, -12.74], [-5.573, 6.651, -13.16], [-0.17, 7.362, -12.039], [-3.694, 8.752, -12.332], [-3.892, 4.13, -13.209], [0.037, 2.073, -11.418], [-0.802, 9.706, -10.469], [-2.921, 6.427, -10.774], [-1.465, 2.025, -9.522], [-4.08, 9.882, -9.599], [0.071, 6.093, -9.469], [-6.476, 6.023, -9.514], [2.024, 7.974, -8.535], [-6.0, 3.877, -8.672], [-6.013, 8.078, -8.498], [-2.026, 4.141, -8.664], [-2.018, 8.008, -8.528], [0.035, -0.017, -7.067], [-4.008, 4.01, -7.152], [-0.077, 8.092, -7.056], [-3.933, 7.949, -7.04], [-0.051, 4.013, -7.055], [0.007, 10.072, -5.68], [-4.016, 5.958, -5.675], [-4.006, 10.001, -5.68], [0.001, 1.997, -5.695], [-0.0, 6.035, -5.688], [2.004, 6.011, -4.25], [-2.004, 2.004, -4.25], [-2.004, 6.011, -4.25], [-2.004, 10.018, -4.25], [-6.011, 6.011, -4.25], [2.004, 8.014, -2.834], [-2.004, 4.007, -2.834], [-2.004, 8.014, -2.834], [-6.011, 4.007, -2.834], [-6.011, 8.014, -2.834], [-4.007, 8.014, -1.417], [0.0, 0.0, -1.417], [0.0, 4.007, -1.417], [0.0, 8.014, -1.417], [-4.007, 4.007, -1.417], [-4.007, 10.018, 0.0], [0.0, 2.004, 0.0], [0.0, 6.011, 0.0], [0.0, 10.018, 0.0], [-4.007, 6.011, 0.0], [-2.004, 6.011, 1.417], [-2.004, 10.018, 1.417], [-6.011, 6.011, 1.417], [2.004, 6.011, 1.417], [-2.004, 2.004, 1.417], [-2.004, 8.014, 2.834], [-6.011, 4.007, 2.834], [-6.011, 8.014, 2.834], [2.004, 8.014, 2.834], [-2.004, 4.007, 2.834], [0.0, 4.007, 4.25], [0.0, 8.014, 4.25], [-4.007, 4.007, 4.25], [-4.007, 8.014, 4.25], [0.0, 0.0, 4.25], [-0.075, 5.996, 5.664], [-0.044, 10.045, 5.73], [-3.975, 5.996, 5.716], [-3.998, 10.01, 5.665], [0.054, 2.014, 5.649], [-1.934, 2.046, 6.986], [-5.994, 5.88, 7.089], [1.963, 6.037, 6.959], [-2.0, 6.091, 7.176], [-2.096, 10.033, 7.173], [-5.846, 7.993, 8.416], [-1.964, 4.017, 8.694], [1.868, 8.036, 8.315], [-6.084, 4.03, 8.699], [-1.968, 8.013, 8.752], [0.204, 4.059, 9.681], [-4.007, 2.073, 9.231], [-3.951, 9.083, 9.863], [-4.352, 11.458, 9.807], [-4.115, 5.72, 10.114], [0.456, 7.171, 10.565], [-2.028, 3.362, 11.777], [-5.004, 8.064, 11.902], [0.453, 4.655, 12.008], [-4.417, 4.208, 13.095], [2.779, 8.616, 11.927], [-2.723, 10.877, 12.035], [-3.075, 6.961, 13.95], [0.886, 1.9, 13.371], [1.93, 6.548, 13.617], [0.801, 9.528, 14.047], [-0.526, 7.409, 15.534], [-4.923, 8.691, 15.48], [-0.923, 2.226, 15.738], [-2.225, 9.688, 16.046], [2.271, 7.621, 16.548], [-3.112, 4.136, 15.664], [-6.179, 6.02, 16.682], [0.191, 4.723, 15.233], [-0.387, 7.968, 18.762], [-2.676, 11.898, 19.328], [-1.312, 2.224, 18.605], [-3.637, 5.849, 19.251], [2.43, 4.902, 18.234]]}, "structure_relaxed_in_r2scan": {"lattice_angstrom": [[4.007, 8.015, 0.0], [-8.015, 4.007, 0.0], [1.791, 2.933, 34.522]], "species": ["Se", "Se", "Zn", "Zn", "Na", "Na", "Na", "Na", "Na", "Se", "Se", "Se", "Se", "Na", "Na", "Zn", "Na", "Na", "Zn", "Se", "Se", "Se", "Se", "Se", "Zn", "Zn", "Zn", "Zn", "Zn", "Se", "Se", "Se", "Se", "Se", "Zn", "Zn", "Zn", "Zn", "Zn", "Se", "Se", "Se", "Se", "Se", "Zn", "Zn", "Zn", "Zn", "Zn", "Se", "Se", "Se", "Se", "Se", "Zn", "Zn", "Zn", "Zn", "Zn", "Se", "Se", "Se", "Se", "Se", "Zn", "Zn", "Zn", "Zn", "Zn", "Se", "Se", "Se", "Se", "Se", "Zn", "Zn", "Zn", "Zn", "Zn", "Se", "Se", "Se", "Se", "Se", "Zn", "Na", "Zn", "Zn", "Na", "Na", "Na", "Zn", "Se", "Se", "Se", "Na", "Na", "Na", "Na", "Na", "Se", "Se", "Se", "Na", "Na", "Na", "Na", "Na", "Na", "Na", "Na", "Na", "Na"], "cartesian_positions_angstrom": [[0.646, 4.47, -15.123], [-4.459, 11.862, -15.038], [-2.181, 8.233, -16.377], [-1.709, 7.985, -13.932], [2.035, 6.179, -13.117], [1.576, 9.487, -13.284], [-2.917, 11.653, -12.624], [-0.93, 4.525, -12.713], [-5.481, 6.664, -13.179], [-0.189, 7.294, -12.062], [-3.664, 8.838, -12.323], [-3.915, 4.097, -12.943], [0.035, 2.058, -11.393], [-0.961, 9.724, -10.735], [-2.899, 6.428, -10.865], [-1.484, 2.026, -9.508], [-4.105, 9.896, -9.628], [0.098, 6.086, -9.501], [-6.476, 6.008, -9.497], [2.025, 7.973, -8.494], [-6.003, 3.871, -8.624], [-6.002, 8.067, -8.466], [-2.005, 4.145, -8.615], [-2.006, 8.023, -8.545], [0.044, -0.018, -7.058], [-4.003, 4.01, -7.156], [-0.081, 8.107, -7.081], [-3.906, 7.94, -7.062], [-0.045, 4.014, -7.045], [0.006, 10.069, -5.661], [-4.012, 5.964, -5.659], [-4.004, 9.995, -5.662], [0.002, 1.999, -5.664], [-0.001, 6.044, -5.673], [2.004, 6.011, -4.25], [-2.004, 2.004, -4.25], [-2.004, 6.011, -4.25], [-2.004, 10.018, -4.25], [-6.011, 6.011, -4.25], [2.004, 8.014, -2.834], [-2.004, 4.007, -2.834], [-2.004, 8.014, -2.834], [-6.011, 4.007, -2.834], [-6.011, 8.014, -2.834], [-4.007, 8.014, -1.417], [0.0, 0.0, -1.417], [0.0, 4.007, -1.417], [0.0, 8.014, -1.417], [-4.007, 4.007, -1.417], [-4.007, 10.018, 0.0], [0.0, 2.004, 0.0], [0.0, 6.011, 0.0], [0.0, 10.018, 0.0], [-4.007, 6.011, 0.0], [-2.004, 6.011, 1.417], [-2.004, 10.018, 1.417], [-6.011, 6.011, 1.417], [2.004, 6.011, 1.417], [-2.004, 2.004, 1.417], [-2.004, 8.014, 2.834], [-6.011, 4.007, 2.834], [-6.011, 8.014, 2.834], [2.004, 8.014, 2.834], [-2.004, 4.007, 2.834], [0.0, 4.007, 4.25], [0.0, 8.014, 4.25], [-4.007, 4.007, 4.25], [-4.007, 8.014, 4.25], [0.0, 0.0, 4.25], [-0.075, 6.0, 5.651], [-0.03, 10.042, 5.708], [-3.961, 6.0, 5.694], [-3.996, 10.012, 5.646], [0.058, 2.013, 5.638], [-1.921, 2.041, 7.003], [-5.978, 5.883, 7.086], [1.963, 6.035, 6.963], [-1.998, 6.085, 7.193], [-2.089, 10.031, 7.163], [-5.821, 7.996, 8.388], [-1.963, 4.008, 8.657], [1.876, 8.025, 8.314], [-6.088, 4.026, 8.65], [-1.956, 8.034, 8.717], [0.212, 4.054, 9.638], [-4.004, 2.1, 9.274], [-3.924, 9.045, 9.87], [-4.318, 11.449, 9.813], [-4.207, 5.64, 10.252], [0.471, 7.172, 10.593], [-1.97, 3.367, 11.837], [-5.007, 8.136, 11.908], [0.494, 4.635, 11.949], [-4.415, 4.211, 13.03], [2.826, 8.612, 11.879], [-2.782, 10.81, 12.213], [-3.096, 6.92, 13.904], [0.937, 1.916, 13.333], [1.848, 6.612, 13.596], [0.752, 9.6, 14.026], [-0.536, 7.388, 15.228], [-4.936, 8.714, 15.355], [-0.916, 2.19, 15.653], [-2.237, 9.499, 16.213], [2.18, 7.63, 16.525], [-3.108, 4.189, 15.754], [-6.164, 6.023, 16.692], [0.188, 4.702, 15.289], [-0.539, 8.084, 18.962], [-2.754, 11.892, 19.254], [-1.37, 2.31, 18.512], [-3.53, 5.827, 19.281], [2.507, 4.91, 18.206]]}}, {"contact_face": "(310)", "contact_strains_percent": [0.0, -5.1], "area_angstrom2": 80.3, "formula": "Na29Se47Zn38", "electron_barrier_eV": 0.44, "hole_barrier_eV": 1.85, "interface_energy_J_per_m2": -2.38, "rough_electron_barriers_at_the_semiconductors_upper_and_lower_faces_from_the_field_in_its_middle_eV": [0.95, -0.06], "depth_of_the_deepest_atom_whose_bonding_differs_from_the_bulks_angstrom": 4.4, "k_mesh": [4, 4, 1], "largest_force_eV_per_angstrom": 0.052, "relaxation_settled": true, "thickest_mixed_layer_angstrom": 6.6, "contact_atoms": 29, "contact_atoms_over_3.6_angstrom_from_the_semiconductors": 0, "structure_from_the_learned_potential": {"lattice_angstrom": [[4.007, 8.015, 0.0], [-8.015, 4.007, 0.0], [1.753, 0.845, 34.901]], "species": ["Se", "Se", "Na", "Zn", "Na", "Se", "Na", "Se", "Na", "Na", "Na", "Se", "Zn", "Na", "Na", "Zn", "Na", "Se", "Se", "Se", "Se", "Se", "Zn", "Zn", "Zn", "Zn", "Zn", "Se", "Se", "Se", "Se", "Se", "Zn", "Zn", "Zn", "Zn", "Zn", "Se", "Se", "Se", "Se", "Se", "Zn", "Zn", "Zn", "Zn", "Zn", "Se", "Se", "Se", "Se", "Se", "Zn", "Zn", "Zn", "Zn", "Zn", "Se", "Se", "Se", "Se", "Se", "Zn", "Zn", "Zn", "Zn", "Zn", "Se", "Se", "Se", "Se", "Se", "Zn", "Zn", "Zn", "Zn", "Zn", "Se", "Se", "Se", "Se", "Se", "Na", "Na", "Zn", "Zn", "Zn", "Zn", "Se", "Se", "Se", "Zn", "Na", "Na", "Na", "Na", "Na", "Se", "Se", "Na", "Se", "Na", "Na", "Na", "Se", "Na", "Na", "Na", "Na", "Na", "Na", "Na", "Na", "Na"], "cartesian_positions_angstrom": [[-5.516, 3.938, -15.882], [-4.145, 10.023, -12.785], [-0.792, 4.183, -14.092], [-4.381, 2.644, -13.915], [-2.175, 8.274, -11.987], [-0.138, 2.093, -12.24], [1.786, 4.184, -11.574], [-0.297, 6.187, -11.922], [-6.255, 4.048, -11.784], [2.056, 7.865, -11.558], [-2.364, 3.658, -11.597], [-4.022, 5.988, -11.412], [-1.832, 6.098, -9.99], [0.059, 9.993, -9.168], [-0.258, 2.02, -9.394], [-5.28, 6.006, -9.42], [-4.076, 9.973, -9.622], [2.003, 7.934, -8.626], [1.995, 4.071, -8.571], [-2.016, 4.078, -8.599], [-1.998, 8.089, -8.623], [-6.051, 3.929, -8.584], [0.037, 7.912, -7.124], [-0.027, 4.048, -7.075], [-3.972, 8.0, -7.095], [-3.978, 4.061, -7.031], [3.878, 8.013, -7.042], [0.005, 9.991, -5.738], [-4.01, 6.038, -5.669], [-4.003, 10.003, -5.688], [-0.002, 2.023, -5.7], [-0.005, 6.002, -5.663], [2.004, 6.011, -4.25], [-2.004, 2.004, -4.25], [-2.004, 6.011, -4.25], [-2.004, 10.018, -4.25], [-6.011, 6.011, -4.25], [2.004, 8.014, -2.834], [-2.004, 4.007, -2.834], [-2.004, 8.014, -2.834], [-6.011, 4.007, -2.834], [-6.011, 8.014, -2.834], [-4.007, 8.014, -1.417], [0.0, 0.0, -1.417], [0.0, 4.007, -1.417], [0.0, 8.014, -1.417], [-4.007, 4.007, -1.417], [-4.007, 10.018, 0.0], [0.0, 2.004, 0.0], [0.0, 6.011, 0.0], [0.0, 10.018, 0.0], [-4.007, 6.011, 0.0], [-2.004, 6.011, 1.417], [-2.004, 10.018, 1.417], [-6.011, 6.011, 1.417], [2.004, 6.011, 1.417], [-2.004, 2.004, 1.417], [-2.004, 8.014, 2.834], [-6.011, 4.007, 2.834], [-6.011, 8.014, 2.834], [2.004, 8.014, 2.834], [-2.004, 4.007, 2.834], [0.0, 4.007, 4.25], [0.0, 8.014, 4.25], [-4.007, 4.007, 4.25], [-4.007, 8.014, 4.25], [0.0, 0.0, 4.25], [0.012, 6.0, 5.661], [0.079, 10.021, 5.685], [-4.052, 6.014, 5.698], [-4.05, 10.022, 5.723], [-0.035, 2.003, 5.679], [-1.946, 9.944, 6.966], [-1.987, 6.005, 7.0], [-6.091, 6.088, 7.077], [-1.958, 1.938, 7.17], [1.912, 6.004, 7.153], [-1.936, 7.971, 8.435], [-5.973, 4.039, 8.537], [-2.08, 3.995, 8.604], [2.113, 8.018, 8.7], [1.867, 4.002, 8.659], [-3.974, 9.709, 9.098], [-3.971, 6.191, 9.389], [-4.003, 2.902, 9.727], [-0.071, 8.301, 10.007], [-0.143, 4.202, 10.115], [0.226, 0.405, 10.176], [-0.146, 6.27, 11.525], [-3.478, 10.402, 11.697], [-0.089, 2.288, 11.702], [-0.997, 10.061, 11.755], [-5.806, 8.36, 12.238], [2.155, 7.926, 12.304], [-6.215, 4.711, 13.324], [-2.372, 5.1, 13.174], [-3.288, 9.58, 14.399], [-0.38, 10.346, 14.083], [-4.416, 6.829, 14.449], [-0.248, 7.352, 14.281], [2.544, 7.37, 15.185], [-6.236, 8.547, 15.723], [-2.894, 6.929, 17.063], [-1.454, 2.216, 14.578], [-1.017, 4.915, 15.79], [-3.944, 4.341, 16.051], [0.676, 6.994, 17.492], [-7.903, 4.029, 17.362], [-1.229, 3.561, 18.245], [-3.998, 9.743, 19.97], [-0.93, 10.159, 19.316], [-6.221, 5.277, 20.403], [-2.213, 6.727, 20.559], [2.056, 8.526, 20.552]]}, "structure_relaxed_in_r2scan": {"lattice_angstrom": [[4.007, 8.015, 0.0], [-8.015, 4.007, 0.0], [1.846, 0.791, 34.847]], "species": ["Se", "Se", "Na", "Zn", "Na", "Se", "Na", "Se", "Na", "Na", "Na", "Se", "Zn", "Na", "Na", "Zn", "Na", "Se", "Se", "Se", "Se", "Se", "Zn", "Zn", "Zn", "Zn", "Zn", "Se", "Se", "Se", "Se", "Se", "Zn", "Zn", "Zn", "Zn", "Zn", "Se", "Se", "Se", "Se", "Se", "Zn", "Zn", "Zn", "Zn", "Zn", "Se", "Se", "Se", "Se", "Se", "Zn", "Zn", "Zn", "Zn", "Zn", "Se", "Se", "Se", "Se", "Se", "Zn", "Zn", "Zn", "Zn", "Zn", "Se", "Se", "Se", "Se", "Se", "Zn", "Zn", "Zn", "Zn", "Zn", "Se", "Se", "Se", "Se", "Se", "Na", "Na", "Zn", "Zn", "Zn", "Zn", "Se", "Se", "Se", "Zn", "Na", "Na", "Na", "Na", "Na", "Se", "Se", "Na", "Se", "Na", "Na", "Na", "Se", "Na", "Na", "Na", "Na", "Na", "Na", "Na", "Na", "Na"], "cartesian_positions_angstrom": [[-5.573, 4.01, -15.784], [-4.184, 10.012, -12.72], [-0.714, 3.946, -14.234], [-4.073, 2.494, -13.93], [-2.18, 8.234, -12.141], [-0.07, 2.051, -12.18], [1.777, 4.193, -11.578], [-0.311, 6.162, -11.858], [-6.145, 4.008, -12.099], [2.001, 7.92, -11.627], [-2.204, 3.765, -11.651], [-4.011, 5.984, -11.39], [-1.86, 6.124, -9.968], [0.027, 9.99, -9.317], [-0.276, 2.004, -9.396], [-5.325, 5.974, -9.457], [-4.065, 9.979, -9.705], [1.998, 7.925, -8.607], [2.003, 4.054, -8.55], [-2.026, 4.082, -8.567], [-2.0, 8.097, -8.572], [-6.05, 3.914, -8.533], [0.044, 7.924, -7.13], [-0.026, 4.054, -7.085], [-3.984, 7.993, -7.093], [-3.998, 4.044, -7.036], [3.879, 8.008, -7.045], [0.006, 9.992, -5.708], [-4.008, 6.026, -5.655], [-4.009, 10.002, -5.672], [-0.003, 2.022, -5.687], [-0.002, 6.006, -5.653], [2.004, 6.011, -4.25], [-2.004, 2.004, -4.25], [-2.004, 6.011, -4.25], [-2.004, 10.018, -4.25], [-6.011, 6.011, -4.25], [2.004, 8.014, -2.834], [-2.004, 4.007, -2.834], [-2.004, 8.014, -2.834], [-6.011, 4.007, -2.834], [-6.011, 8.014, -2.834], [-4.007, 8.014, -1.417], [0.0, 0.0, -1.417], [0.0, 4.007, -1.417], [0.0, 8.014, -1.417], [-4.007, 4.007, -1.417], [-4.007, 10.018, 0.0], [0.0, 2.004, 0.0], [0.0, 6.011, 0.0], [0.0, 10.018, 0.0], [-4.007, 6.011, 0.0], [-2.004, 6.011, 1.417], [-2.004, 10.018, 1.417], [-6.011, 6.011, 1.417], [2.004, 6.011, 1.417], [-2.004, 2.004, 1.417], [-2.004, 8.014, 2.834], [-6.011, 4.007, 2.834], [-6.011, 8.014, 2.834], [2.004, 8.014, 2.834], [-2.004, 4.007, 2.834], [0.0, 4.007, 4.25], [0.0, 8.014, 4.25], [-4.007, 4.007, 4.25], [-4.007, 8.014, 4.25], [0.0, 0.0, 4.25], [0.005, 6.007, 5.626], [0.088, 10.021, 5.642], [-4.034, 6.019, 5.659], [-4.043, 10.024, 5.698], [-0.039, 2.003, 5.649], [-1.914, 10.016, 6.982], [-1.98, 6.001, 7.029], [-6.083, 6.055, 7.07], [-1.963, 1.946, 7.195], [1.882, 6.053, 7.158], [-1.888, 8.004, 8.388], [-5.925, 4.044, 8.476], [-2.098, 4.012, 8.527], [2.069, 8.026, 8.696], [1.87, 4.004, 8.568], [-3.97, 9.695, 9.053], [-3.93, 6.357, 9.562], [-3.925, 3.518, 10.235], [-0.142, 8.278, 10.116], [-0.161, 4.126, 10.02], [0.28, 0.346, 10.113], [-0.149, 6.13, 11.451], [-3.442, 10.357, 11.624], [-0.062, 2.226, 11.6], [-0.865, 9.998, 11.808], [-5.863, 8.317, 12.224], [2.166, 7.86, 12.196], [-6.041, 4.634, 13.044], [-2.542, 5.039, 12.925], [-3.35, 9.511, 14.309], [-0.52, 10.14, 14.241], [-4.502, 6.775, 14.436], [-0.302, 7.228, 14.136], [2.491, 7.295, 15.11], [-6.316, 8.491, 15.673], [-2.964, 6.872, 16.967], [-1.557, 2.149, 14.494], [-1.092, 4.866, 15.667], [-4.001, 4.282, 15.999], [0.59, 7.053, 17.296], [-7.946, 3.906, 17.242], [-1.237, 3.589, 18.113], [-3.756, 9.657, 19.896], [-0.739, 10.209, 19.376], [-6.304, 5.245, 20.292], [-2.003, 6.608, 20.448], [1.989, 8.219, 20.374]]}}, {"contact_face": "(211)", "contact_strains_percent": [3.3, -5.1], "area_angstrom2": 64.2, "formula": "Na24Se38Zn30", "electron_barrier_eV": -0.36, "hole_barrier_eV": 2.65, "interface_energy_J_per_m2": -2.28, "k_mesh": [6, 2, 1], "largest_force_eV_per_angstrom": 0.116, "relaxation_settled": true, "thickest_mixed_layer_angstrom": 6.0, "contact_atoms": 24, "contact_atoms_over_3.6_angstrom_from_the_semiconductors": 1, "structure_from_the_learned_potential": {"lattice_angstrom": [[4.007, 4.007, 0.0], [-8.015, 8.015, 0.0], [-0.327, 3.19, 35.512]], "species": ["Se", "Na", "Se", "Se", "Na", "Se", "Na", "Zn", "Zn", "Na", "Na", "Na", "Se", "Se", "Se", "Se", "Zn", "Zn", "Zn", "Zn", "Se", "Se", "Se", "Se", "Zn", "Zn", "Zn", "Zn", "Se", "Se", "Se", "Se", "Zn", "Zn", "Zn", "Zn", "Se", "Se", "Se", "Se", "Zn", "Zn", "Zn", "Zn", "Se", "Se", "Se", "Se", "Zn", "Zn", "Zn", "Zn", "Se", "Se", "Se", "Se", "Zn", "Zn", "Zn", "Zn", "Se", "Se", "Se", "Se", "Zn", "Na", "Zn", "Zn", "Se", "Se", "Na", "Se", "Na", "Na", "Na", "Se", "Na", "Zn", "Se", "Se", "Na", "Na", "Na", "Na", "Na", "Na", "Na", "Na", "Na", "Na", "Na", "Na"], "cartesian_positions_angstrom": [[-4.744, 10.181, -15.189], [-2.167, 8.286, -11.943], [-4.626, 6.702, -12.17], [-0.436, 5.896, -12.09], [1.843, 4.029, -11.566], [0.279, 1.551, -12.072], [-2.046, 3.454, -11.616], [-6.131, 8.141, -11.04], [-1.138, 5.958, -9.81], [-4.171, 5.986, -9.452], [-4.09, 10.034, -9.159], [0.015, 2.027, -9.238], [-1.998, 7.966, -8.706], [1.985, 4.076, -8.634], [-1.984, 4.001, -8.674], [-6.052, 7.988, -8.577], [0.05, 4.1, -7.111], [0.029, 7.971, -7.123], [-3.971, 7.945, -7.037], [3.817, 4.047, -6.997], [-0.0, 2.062, -5.706], [-0.002, 6.037, -5.689], [-4.012, 5.956, -5.712], [-3.999, 9.995, -5.727], [-6.011, 6.011, -4.25], [2.004, 2.004, -4.25], [-2.004, 2.004, -4.25], [-2.004, 6.011, -4.25], [-6.011, 8.014, -2.834], [2.004, 4.007, -2.834], [-2.004, 4.007, -2.834], [-2.004, 8.014, -2.834], [0.0, 8.014, -1.417], [-4.007, 8.014, -1.417], [4.007, 4.007, -1.417], [0.0, 4.007, -1.417], [-4.007, 6.011, 0.0], [-4.007, 10.018, 0.0], [0.0, 2.004, 0.0], [0.0, 6.011, 0.0], [-2.004, 2.004, 1.417], [-2.004, 6.011, 1.417], [-2.004, 10.018, 1.417], [2.004, 2.004, 1.417], [-2.004, 4.007, 2.834], [-2.004, 8.014, 2.834], [-6.011, 8.014, 2.834], [2.004, 4.007, 2.834], [4.007, 4.007, 4.25], [0.0, 4.007, 4.25], [0.0, 8.014, 4.25], [-4.007, 8.014, 4.25], [0.04, 1.994, 5.701], [-0.031, 6.011, 5.678], [-4.054, 6.013, 5.694], [-3.975, 10.022, 5.697], [1.999, 5.924, 6.984], [-2.056, 6.047, 7.039], [-5.937, 9.91, 7.1], [-6.024, 6.076, 7.161], [-2.048, 3.994, 8.49], [-2.017, 8.004, 8.543], [2.017, 3.975, 8.55], [-6.021, 8.011, 8.673], [-0.019, 4.837, 9.427], [-0.048, 1.795, 9.56], [-4.052, 4.083, 9.942], [-3.97, 7.846, 9.984], [0.142, 6.062, 11.434], [-4.042, 5.9, 11.558], [2.139, 3.757, 11.52], [-4.055, 9.664, 11.79], [-6.363, 7.892, 11.685], [-1.821, 4.08, 11.92], [-1.954, 7.747, 12.321], [-0.041, 2.042, 12.482], [1.72, 5.267, 14.105], [-3.838, 9.578, 14.149], [-2.424, 7.878, 15.176], [3.379, 3.248, 15.661], [-1.6, 4.771, 15.674], [-4.606, 6.098, 14.486], [0.943, 1.696, 15.077], [-0.663, 7.322, 17.488], [-3.595, 9.252, 17.475], [1.899, 4.639, 17.737], [-3.853, 6.131, 19.474], [-6.794, 8.237, 19.159], [-1.273, 3.781, 18.928], [-3.022, 9.112, 21.179], [1.298, 3.067, 21.34], [0.269, 6.373, 20.952]]}, "structure_relaxed_in_r2scan": {"lattice_angstrom": [[4.007, 4.007, 0.0], [-8.015, 8.015, 0.0], [-0.287, 3.196, 35.579]], "species": ["Se", "Na", "Se", "Se", "Na", "Se", "Na", "Zn", "Zn", "Na", "Na", "Na", "Se", "Se", "Se", "Se", "Zn", "Zn", "Zn", "Zn", "Se", "Se", "Se", "Se", "Zn", "Zn", "Zn", "Zn", "Se", "Se", "Se", "Se", "Zn", "Zn", "Zn", "Zn", "Se", "Se", "Se", "Se", "Zn", "Zn", "Zn", "Zn", "Se", "Se", "Se", "Se", "Zn", "Zn", "Zn", "Zn", "Se", "Se", "Se", "Se", "Zn", "Zn", "Zn", "Zn", "Se", "Se", "Se", "Se", "Zn", "Na", "Zn", "Zn", "Se", "Se", "Na", "Se", "Na", "Na", "Na", "Se", "Na", "Zn", "Se", "Se", "Na", "Na", "Na", "Na", "Na", "Na", "Na", "Na", "Na", "Na", "Na", "Na"], "cartesian_positions_angstrom": [[-4.754, 10.216, -15.199], [-2.167, 8.284, -12.018], [-4.618, 6.692, -12.193], [-0.461, 5.876, -12.083], [1.847, 4.012, -11.625], [0.262, 1.567, -12.086], [-2.064, 3.451, -11.687], [-6.177, 8.1, -11.089], [-0.998, 5.976, -9.763], [-4.148, 5.993, -9.493], [-4.106, 10.01, -9.246], [0.007, 2.019, -9.292], [-1.986, 7.957, -8.647], [1.988, 4.077, -8.589], [-1.972, 4.013, -8.631], [-6.064, 7.97, -8.535], [0.042, 4.114, -7.127], [0.03, 7.957, -7.138], [-3.989, 7.952, -7.043], [3.872, 4.038, -7.017], [-0.005, 2.067, -5.673], [0.0, 6.031, -5.647], [-4.006, 5.95, -5.672], [-4.005, 10.007, -5.663], [-6.011, 6.011, -4.25], [2.004, 2.004, -4.25], [-2.004, 2.004, -4.25], [-2.004, 6.011, -4.25], [-6.011, 8.014, -2.834], [2.004, 4.007, -2.834], [-2.004, 4.007, -2.834], [-2.004, 8.014, -2.834], [0.0, 8.014, -1.417], [-4.007, 8.014, -1.417], [4.007, 4.007, -1.417], [0.0, 4.007, -1.417], [-4.007, 6.011, 0.0], [-4.007, 10.018, 0.0], [0.0, 2.004, 0.0], [0.0, 6.011, 0.0], [-2.004, 2.004, 1.417], [-2.004, 6.011, 1.417], [-2.004, 10.018, 1.417], [2.004, 2.004, 1.417], [-2.004, 4.007, 2.834], [-2.004, 8.014, 2.834], [-6.011, 8.014, 2.834], [2.004, 4.007, 2.834], [4.007, 4.007, 4.25], [0.0, 4.007, 4.25], [0.0, 8.014, 4.25], [-4.007, 8.014, 4.25], [0.037, 1.993, 5.677], [-0.028, 6.01, 5.648], [-4.05, 6.012, 5.664], [-3.975, 10.022, 5.664], [1.992, 5.921, 7.0], [-2.053, 6.046, 7.047], [-5.928, 9.922, 7.109], [-6.027, 6.078, 7.17], [-2.057, 3.986, 8.436], [-2.017, 8.008, 8.504], [2.023, 3.967, 8.516], [-6.0, 8.015, 8.618], [-0.023, 4.854, 9.391], [-0.04, 1.766, 9.595], [-4.05, 4.061, 9.938], [-3.965, 7.871, 9.997], [0.136, 6.066, 11.391], [-4.048, 5.898, 11.492], [2.138, 3.764, 11.647], [-4.052, 9.646, 11.738], [-6.357, 7.869, 11.768], [-1.829, 4.098, 12.077], [-1.955, 7.718, 12.378], [-0.047, 2.013, 12.396], [1.697, 5.438, 14.253], [-3.84, 9.552, 14.134], [-2.482, 7.842, 15.175], [3.349, 3.262, 15.545], [-1.578, 4.814, 15.733], [-4.578, 5.98, 14.596], [0.896, 1.75, 15.072], [-0.648, 7.378, 17.512], [-3.667, 9.292, 17.424], [1.97, 4.633, 17.766], [-3.816, 6.119, 19.496], [-6.785, 8.258, 19.214], [-1.324, 3.798, 18.975], [-3.006, 9.096, 21.172], [1.344, 3.097, 21.35], [0.236, 6.399, 20.932]]}}, {"contact_face": "(100)", "contact_strains_percent": [-5.1, -5.1], "area_angstrom2": 64.2, "formula": "Na22Se39Zn31", "electron_barrier_eV": -0.1, "hole_barrier_eV": 2.39, "interface_energy_J_per_m2": -2.29, "rough_electron_barriers_at_the_semiconductors_upper_and_lower_faces_from_the_field_in_its_middle_eV": [0.2, -0.4], "k_mesh": [4, 4, 1], "largest_force_eV_per_angstrom": 0.036, "relaxation_settled": true, "thickest_mixed_layer_angstrom": 5.3, "contact_atoms": 22, "contact_atoms_over_3.6_angstrom_from_the_semiconductors": 1, "structure_from_the_learned_potential": {"lattice_angstrom": [[8.015, 0.0, 0.0], [0.0, 8.015, 0.0], [-2.124, 3.329, 36.07]], "species": ["Se", "Se", "Na", "Na", "Na", "Se", "Na", "Se", "Se", "Na", "Na", "Zn", "Zn", "Zn", "Se", "Se", "Se", "Se", "Zn", "Zn", "Zn", "Zn", "Se", "Se", "Se", "Se", "Zn", "Zn", "Zn", "Zn", "Se", "Se", "Se", "Se", "Zn", "Zn", "Zn", "Zn", "Se", "Se", "Se", "Se", "Zn", "Zn", "Zn", "Zn", "Se", "Se", "Se", "Se", "Zn", "Zn", "Zn", "Zn", "Se", "Se", "Se", "Se", "Zn", "Zn", "Zn", "Zn", "Se", "Se", "Se", "Se", "Zn", "Zn", "Zn", "Zn", "Se", "Se", "Se", "Se", "Na", "Na", "Na", "Na", "Na", "Na", "Na", "Na", "Se", "Se", "Na", "Na", "Na", "Na", "Na", "Na", "Na", "Na"], "cartesian_positions_angstrom": [[0.457, 4.567, -15.734], [4.664, 6.117, -13.384], [6.837, 4.111, -13.301], [2.45, 4.268, -12.857], [2.675, 7.878, -12.426], [0.722, 1.954, -12.284], [6.498, 0.116, -11.851], [0.453, 6.04, -11.772], [4.426, 2.27, -11.484], [4.867, 5.504, -10.524], [7.79, 3.71, -10.398], [2.264, 2.05, -10.319], [1.491, 6.145, -9.696], [5.474, 1.984, -9.358], [6.011, 7.82, -8.669], [2.021, 4.017, -8.617], [2.049, 0.169, -8.622], [5.994, 4.071, -8.37], [7.972, 0.032, -7.168], [4.065, 7.988, -7.139], [0.024, 4.001, -6.997], [3.966, 4.008, -6.984], [3.99, 6.037, -5.683], [4.001, 1.962, -5.697], [0.024, 6.056, -5.713], [0.006, 1.975, -5.693], [6.011, 2.004, -4.25], [6.011, 6.011, -4.25], [2.004, 2.004, -4.25], [2.004, 6.011, -4.25], [6.011, 4.007, -2.834], [6.011, 8.014, -2.834], [2.004, 4.007, -2.834], [2.004, 8.014, -2.834], [0.0, 8.014, -1.417], [0.0, 4.007, -1.417], [4.007, 8.014, -1.417], [4.007, 4.007, -1.417], [0.0, 2.004, 0.0], [0.0, 6.011, 0.0], [4.007, 2.004, 0.0], [4.007, 6.011, 0.0], [2.004, 6.011, 1.417], [2.004, 2.004, 1.417], [6.011, 6.011, 1.417], [6.011, 2.004, 1.417], [2.004, 8.014, 2.834], [2.004, 4.007, 2.834], [6.011, 8.014, 2.834], [6.011, 4.007, 2.834], [4.007, 4.007, 4.25], [4.007, 8.014, 4.25], [0.0, 4.007, 4.25], [0.0, 0.0, 4.25], [4.004, 6.01, 5.689], [4.004, 2.003, 5.691], [0.003, 6.01, 5.685], [0.002, 2.003, 5.69], [2.003, 1.978, 7.083], [2.001, 6.034, 7.077], [6.011, 2.021, 7.07], [6.013, 5.99, 7.063], [1.998, 4.009, 8.498], [6.013, -0.007, 8.477], [1.998, -0.006, 8.563], [6.013, 4.01, 8.544], [3.971, 4.019, 9.893], [0.035, 4.002, 9.906], [4.064, 7.996, 9.896], [7.955, -0.004, 9.913], [-0.012, 6.017, 11.493], [4.014, 2.0, 11.442], [8.001, 1.99, 11.49], [4.012, 6.011, 11.493], [6.015, 4.008, 11.925], [2.012, 0.0, 11.918], [5.999, -0.006, 12.281], [1.995, 4.008, 12.17], [4.009, 5.939, 14.519], [8.012, 5.998, 14.481], [8.043, 1.939, 14.495], [4.021, 2.08, 14.334], [5.895, 8.062, 15.247], [1.985, 3.96, 14.992], [6.13, 3.344, 17.786], [7.238, -0.511, 17.717], [1.853, 4.093, 17.779], [3.12, 0.394, 17.211], [4.161, 6.13, 19.586], [4.596, 2.087, 20.823], [-0.616, 5.311, 20.88], [0.875, 1.283, 20.338]]}, "structure_relaxed_in_r2scan": {"lattice_angstrom": [[8.015, 0.0, 0.0], [0.0, 8.015, 0.0], [-2.177, 3.264, 36.211]], "species": ["Se", "Se", "Na", "Na", "Na", "Se", "Na", "Se", "Se", "Na", "Na", "Zn", "Zn", "Zn", "Se", "Se", "Se", "Se", "Zn", "Zn", "Zn", "Zn", "Se", "Se", "Se", "Se", "Zn", "Zn", "Zn", "Zn", "Se", "Se", "Se", "Se", "Zn", "Zn", "Zn", "Zn", "Se", "Se", "Se", "Se", "Zn", "Zn", "Zn", "Zn", "Se", "Se", "Se", "Se", "Zn", "Zn", "Zn", "Zn", "Se", "Se", "Se", "Se", "Zn", "Zn", "Zn", "Zn", "Se", "Se", "Se", "Se", "Zn", "Zn", "Zn", "Zn", "Se", "Se", "Se", "Se", "Na", "Na", "Na", "Na", "Na", "Na", "Na", "Na", "Se", "Se", "Na", "Na", "Na", "Na", "Na", "Na", "Na", "Na"], "cartesian_positions_angstrom": [[0.53, 4.604, -15.704], [4.682, 6.102, -13.424], [6.867, 4.171, -13.442], [2.347, 4.311, -13.125], [2.653, 7.871, -12.634], [0.761, 1.957, -12.286], [6.492, 0.118, -12.1], [0.451, 6.05, -11.716], [4.45, 2.279, -11.437], [4.878, 5.405, -10.661], [7.763, 3.687, -10.452], [2.26, 2.023, -10.372], [1.491, 6.151, -9.668], [5.476, 1.938, -9.344], [6.005, 7.789, -8.605], [2.013, 4.004, -8.58], [2.047, 0.182, -8.577], [5.995, 4.056, -8.36], [7.971, 0.042, -7.164], [4.059, 7.985, -7.125], [0.028, 4.005, -7.013], [3.958, 4.007, -7.006], [3.99, 6.025, -5.66], [3.999, 1.97, -5.67], [0.02, 6.056, -5.689], [0.005, 1.984, -5.668], [6.011, 2.004, -4.25], [6.011, 6.011, -4.25], [2.004, 2.004, -4.25], [2.004, 6.011, -4.25], [6.011, 4.007, -2.834], [6.011, 8.014, -2.834], [2.004, 4.007, -2.834], [2.004, 8.014, -2.834], [0.0, 8.014, -1.417], [0.0, 4.007, -1.417], [4.007, 8.014, -1.417], [4.007, 4.007, -1.417], [0.0, 2.004, 0.0], [0.0, 6.011, 0.0], [4.007, 2.004, 0.0], [4.007, 6.011, 0.0], [2.004, 6.011, 1.417], [2.004, 2.004, 1.417], [6.011, 6.011, 1.417], [6.011, 2.004, 1.417], [2.004, 8.014, 2.834], [2.004, 4.007, 2.834], [6.011, 8.014, 2.834], [6.011, 4.007, 2.834], [4.007, 4.007, 4.25], [4.007, 8.014, 4.25], [0.0, 4.007, 4.25], [0.0, 0.0, 4.25], [4.002, 6.011, 5.66], [4.002, 2.005, 5.661], [0.001, 6.012, 5.657], [0.001, 2.004, 5.66], [2.001, 1.987, 7.096], [1.999, 6.036, 7.091], [6.008, 2.02, 7.08], [6.011, 6.002, 7.077], [1.996, 4.014, 8.475], [6.01, 0.002, 8.46], [1.997, 0.002, 8.526], [6.01, 4.014, 8.503], [3.977, 4.032, 9.901], [0.021, 4.008, 9.914], [4.052, 8.002, 9.911], [7.961, 0.01, 9.926], [-0.016, 6.027, 11.436], [4.013, 2.011, 11.39], [8.001, 2.0, 11.433], [4.013, 6.019, 11.432], [6.023, 4.02, 12.062], [2.005, -0.0, 12.098], [6.0, 0.001, 12.388], [1.98, 4.028, 12.224], [3.977, 5.979, 14.765], [8.045, 6.037, 14.724], [8.09, 1.909, 14.792], [4.015, 2.122, 14.357], [5.814, 8.144, 15.318], [2.011, 3.968, 14.989], [6.084, 3.294, 17.715], [7.165, -0.476, 17.782], [1.849, 4.076, 17.808], [3.108, 0.459, 17.096], [4.238, 6.059, 19.544], [4.402, 2.043, 20.632], [-0.594, 5.216, 20.65], [0.854, 1.397, 20.293]]}}], "notes_on_the_results": {"notes": ["in cells 1, 2, 3 and 4 the two interfaces together are rich in the semiconductor's anions, as the search could choose among a face's endings and add atoms; a real contact with fewer to draw on could have another barrier", "in cells 1 and 2 none of the contact's atoms is clear of the semiconductor's, so the Fermi level is the reacted layer's, which needn't be a metal", "at electron barriers under 0.22 eV the Fermi level is inside r²SCAN's own conduction band, whose electrons may hold the barrier up", "in all of its cells the two crystals have mixed, so the interface isn't abrupt: the barrier there is that of the mixed layer found, and not of the contact's own crystal and face, and the interface energy includes the heat of that reaction, as far as this thin cell and short search let it go", "the search could add or remove atoms at the chemical potentials given, as if from a reservoir, and the interface energy includes what that gained; had the two crystals been their only source, with pure elements left over, the same cells would give −1.56 J/m², or less if those elements reacted in turn", "in cells 2 and 4 the thin contact has sheared, changed its structure or lost its order, as most atoms in its middle have left its crystal's sites, and the interface energy includes what that gained", "the calculated gap is 0.2 to 0.4 eV narrower than the measured one"]}, "run_times": ["structure search with the learned potential PET-MAD, 8 runs (92 to 145 atoms): 272 to 673 s each on 16 vCPUs (AMD EPYC, Intel Xeon).", "r²SCAN relaxation in our DFT code, 4 runs (92 to 114 atoms): 103 to 234 s each on 16 vCPUs (AMD EPYC).", "r²SCAN single point in our DFT code (113 atoms): 1,175 s on 16 vCPUs (Intel Xeon).", "r²SCAN single point in our DFT code, 3 runs (92 to 114 atoms): 95 to 144 s each on 16 vCPUs (AMD EPYC, Intel Xeon)."]}